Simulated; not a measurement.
{"title": "H₂O forming from OH and a neighbouring OH, on bare hexagonal La₂O₃(0001) (after 2 HF)", "sort": "an anion's removal by a neighbour's proton", "process": "chemical etching, by neutral molecules or atoms in a vacuum, with no ions, light or solvent", "equation": "*OH + *OH → *O + H₂O(g)", "notation": "A star marks an atom that is bound to the rest of the solid, a dot a dangling bond, and (g) one molecule or atom in the gas.", "surface": "bare hexagonal La₂O₃(0001). The surface had already been through *La + *O + HF(g) → *La–F + *O–H. Then came *La + *O + HF(g) → *La–F + *O–H. Each earlier step gave the lowest such product that a search found, whatever its barrier. Their halogens were then tried in other places nearby, which gave no form over 0.1 eV lower.", "series": [{"series": "An anion takes a neighbour's proton and leaves (the earlier steps: 2 × HF)", "what_changes": "the surface and its site", "here": "bare hexagonal La₂O₃(0001); OH"}], "method": {"slab": "The slab was cut from the bulk crystal, with 2 layers of five planes, of which the lowest is held. Its back is bare and relaxed. For this record DFT relaxed all but the 45 held atoms of the slab's 94 (La₃₆H₂O₅₄F₂), in a periodic cell of 11.79 by 11.79 Å at 120° (1.20 nm²) that is 25 Å high. The cell's sides and the held atoms' places were set beforehand, with our DFT code, another plane-wave PAW code.", "dft": "Plane-wave PAW DFT in VASP 6.6.1, with a cutoff of 500 eV, the Γ point alone, Gaussian smearing of 0.01 eV and a dipole correction. Each gas is one molecule in a box, at the same cutoff. The PAW datasets are VASP's F_GW_new, H_GW, La_GW and O_GW_new, whose projectors are applied in real space on slabs. Structures were converged on r²SCAN+rVV10's own forces, to 0.03 eV/Å unless a doubt says otherwise, by our optimiser, in which a learned potential only chooses the next point. Each energy is then a single point from a fresh start, with its total moment held at a whole number. Where a closed shell on a slab had orbitals that polarise easily, or a narrow gap, a start with opposed moments was tried too, and a triplet if that won, if the gap was narrow or, in r²SCAN+rVV10, if one atom had filled and empty levels close together. A molecule with a small gap was tried at other total moments. Other methods began from r²SCAN+rVV10's moments, and on a slab kept an open shell's total. The lowest state is given, and that search can miss a lower one. The values in HSE06-D3(BJ), rev-vdW-DF2 and RPBE are such single points on r²SCAN+rVV10's structures, and not those methods' own minima or saddles. RPBE has no dispersion term, so can put a state that dispersion binds, as it does a large adsorbed molecule, far too high. Short launches in RPBE start each run, seed its spins, and print the charges of r²SCAN+rVV10's orbitals, which they then hold still. Their energies and forces, of which VASP can warn, aren't used. HSE06's exact exchange is on VASP's coarser grid (PRECFOCK = Fast), which by an estimate puts about 1% of such cases off by 0.02 to 0.05 eV, or over 10% of a small value.", "search": "Paths were searched with the potential PET-MAD (PET-MAD-S 1.6, learned from r²SCAN without spin), with D3(BJ) added. From 2 choices of reacting atoms it relaxed 103 poses with the bonds half made, tried to climb from 9 of them to saddles, and drove the bonds from 10 other starts, and found 16 paths, repeats included. 4 of the lowest paths were then tried in DFT. The record gives the lowest, preferring those without side reactions. Each saddle has a negative curvature in DFT, and was followed down on both sides. A lower path, or another reaction altogether, may exist. Beside those counts, a second search from 29 new starts, with another learned potential, offered DFT one further path. The path that is given came from it. The lowest product was also sought by a second search, from new starts.", "zero_point_terms": "They are harmonic, from the vibrations of 14 atoms at and around the reacting bonds, with all the others held. DFT's are from central differences of 0.03 Å, which soften the turning of an X–H, so that a free H₂'s or HF's reads up to about 200i cm⁻¹. "}, "known_errors": ["This sort of step hasn't been checked against measurements. Where 17 saddles from the same search were set against experiments, mostly for small molecules on silicon and metals, r²SCAN+rVV10's energy from the gas was off by 0.38 eV on average (70% of their mean size), and too low in 16. These checks, and any counts of repeated searches, are from calculations in our DFT code, another code. The quickest 26 of 28 steps that were searched afresh in both codes had the same sort of outcome, though in one a search found only a part of the path. Their r²SCAN+rVV10 barriers and other energies differed by a mean 0.018 eV (under 2%), and by at most 0.05 eV but for two reaction energies (0.13 and 0.28 eV), whose searches probably found different products. The other 2 weren't compared.", "In a random 44 steps with a whole barrier, a harder search from another seed moved that by a mean 0.04 eV (3%), and lowered no highest saddle by over 0.05 eV, but in two it found only a barrier 0.3 or 0.5 eV (5 or 48%) higher. Of eight with a partial or stray path, it lowered one by 1.05 eV (75% of those barriers' mean). Of 11 with no barrier, it gave a saddle in one. ", "Energies are electronic ones, extrapolated to no smearing, with no zero-point, thermal or entropy terms and no spin–orbit coupling. They hold for this slab and coverage, and the slab's size wasn't varied for this case.", "A surface that earlier steps prepared may not be in its lowest form. "], "doubts": ["Some of these results are doubtful; see the notes after them."], "reacting_bonds": {"mechanism_searched": "A proton moves from OH to OH, which leaves as H₂O.", "site_and_mechanism": "directly", "bonds_to_form": ["O82–H94"], "bonds_to_break": ["O86–H94"], "bonds_free_to_break_or_stay": ["O82–La73", "O82–La74", "O82–La79"]}, "outcome": "One saddle was found on the path. The step's largest rise is from the surface before the step to the products apart.", "values": [{"quantity": "barrier, for a later part of the step", "definition": "The energy of the saddle less that of the surface before the step. The path itself starts 0.75 eV above the latter, and no barrier between those two was calculated.", "eV": {"r²SCAN+rVV10": 0.78, "HSE06-D3(BJ)": 0.76, "rev-vdW-DF2": 0.72, "RPBE": 0.75}, "agreement": "The slab's 3 methods with dispersion span 0.06 eV, or 8% of r²SCAN+rVV10's value.", "zero_point_term_to_add_eV": {"r²SCAN+rVV10": -0.08}}, {"quantity": "reverse barrier, for a part of the step", "definition": "The energy of the saddle less that of the path's end.", "eV": {"r²SCAN+rVV10": 0.27, "HSE06-D3(BJ)": 0.26, "rev-vdW-DF2": 0.29, "RPBE": 0.38}, "agreement": "The slab's 3 methods with dispersion span 0.03 eV, or 11% of r²SCAN+rVV10's value.", "zero_point_term_to_add_eV": {"r²SCAN+rVV10": -0.13}}, {"quantity": "largest rise", "definition": "Each method's own largest rise from one state to a later one, between the reactants and the products, among the states that it calculated. In r²SCAN+rVV10 it's from the surface before the step to the products apart.", "eV": {"r²SCAN+rVV10": 1.32, "HSE06-D3(BJ)": 1.28, "rev-vdW-DF2": 1.15, "RPBE": 0.75}, "agreement": "The slab's 3 methods with dispersion span 0.17 eV, or 13% of r²SCAN+rVV10's value.", "zero_point_term_to_add_eV": {"r²SCAN+rVV10": -0.05}}, {"quantity": "reaction energy", "definition": "The energy of the products apart less that of the surface before the step. It's negative where the step releases energy. The surface after was relaxed from this path's end, and may not be in its lowest form.", "eV": {"r²SCAN+rVV10": 1.32, "HSE06-D3(BJ)": 1.28, "rev-vdW-DF2": 1.15, "RPBE": 0.74}, "agreement": "The slab's 3 methods with dispersion agree on the sign, and span 0.17 eV, or 13% of r²SCAN+rVV10's value. RPBE, without dispersion, has the same sign as r²SCAN+rVV10.", "zero_point_term_to_add_eV": {"r²SCAN+rVV10": -0.05}}, {"quantity": "reaction energy before anything leaves", "definition": "The energy of the path's end less that of the surface before the step.", "eV": {"r²SCAN+rVV10": 0.51, "HSE06-D3(BJ)": 0.5, "rev-vdW-DF2": 0.43, "RPBE": 0.37}, "agreement": "The slab's 3 methods with dispersion agree on the sign, and span 0.08 eV, or 16% of r²SCAN+rVV10's value. RPBE, without dispersion, has the same sign as r²SCAN+rVV10.", "zero_point_term_to_add_eV": {"r²SCAN+rVV10": 0.05}}, {"quantity": "desorption energy of what leaves", "definition": "The energy of the products apart less that of the path's end. It includes the surface's relaxation afterwards, and no barrier to it was searched for.", "eV": {"r²SCAN+rVV10": 0.81, "HSE06-D3(BJ)": 0.79, "rev-vdW-DF2": 0.72, "RPBE": 0.36}, "agreement": "The slab's 3 methods with dispersion agree on the sign, and span 0.09 eV, or 11% of r²SCAN+rVV10's value. RPBE, without dispersion, has the same sign as r²SCAN+rVV10.", "zero_point_term_to_add_eV": {"r²SCAN+rVV10": -0.1}}], "notes": ["A separate search over sites and conformers found no product of this equation alone that lies more than 0.05 eV below this path's."], "states": {"about": "All of these are r²SCAN+rVV10's, unless a key names another method. An atom's number is its place in the cell, and a bonded neighbour is any atom within about 1.3 times the sum of the covalent radii, which at a saddle can be a mere contact. Energies count from the surface before the step, with any arriving gas far away. An imaginary wavenumber is from DFT's curvature along a direction that the optimiser's model gave, so its size is roughly a lower limit. Stiff vibrations are the harmonic ones above 1300 cm⁻¹, of the atoms around the reacting bonds alone. A slab's gap and edges are those of the whole thin slab at its k-points, surface states and underside included, so they aren't the material's own. Where a molecule has no bound empty level, its LUMO is a state of its box. The dipole is the whole cell's, and is positive where its positive end is on top. Bader's charges are from VASP's smooth valence density, in basins that critic2 found, and in tests lay up to 0.23 e from those of our DFT code (about 6% of Si's, and 10% of H's). ", "in_order": [{"state": "the surface before the step", "is": "a minimum", "energy_eV": 0.0, "lengths_Å": {"O82–H94": 4.01, "O86–H94": 0.96, "O82–La73": 2.45, "O82–La74": 2.67, "O82–La79": 2.59}, "stiff_vibrations_per_cm": [3775, 3776], "bonded_neighbours_Å": {"La73": "O85 2.32, O84 2.33, O82 2.45, O67 2.55, O64 2.56, O68 2.83", "La74": "O83 2.33, O68 2.65, O82 2.67, O86 2.67, O65 2.79, O69 2.79, F91 2.40, F93 2.40", "La79": "O88 2.30, O90 2.34, O65 2.45, O82 2.59, O70 2.75, O64 2.77, F91 2.99", "O82": "H92 0.96, La73 2.45, La79 2.59, La74 2.67", "O86": "H94 0.96, La77 2.45, La78 2.59, La74 2.67", "H94": "O86 0.96"}, "bader_charges_e": {"La73": 2.1, "La74": 2.18, "La79": 2.11, "O82": -1.38, "O86": -1.38, "H94": 0.62}, "gap_eV": {"r²SCAN+rVV10": 4.19, "HSE06-D3(BJ)": 5.06}, "band_edges_from_the_vacuum_eV": {"r²SCAN+rVV10": {"highest_filled": -5.51, "lowest_empty": -1.32}, "HSE06-D3(BJ)": {"highest_filled": -6.13, "lowest_empty": -1.07}}, "dipole_e_Å": 0.05}, {"state": "the path's start", "is": "a minimum", "energy_eV": 0.75, "lengths_Å": {"O82–H94": 1.66, "O86–H94": 1.01, "O82–La73": 4.24, "O82–La74": 2.29, "O82–La79": 4.95}, "other_bonds_since_the_reactants": "La60–O87 and La73–F91 formed, and La56–O83 and La80–F91 parted"}, {"state": "the saddle", "is": "a saddle", "energy_eV": 0.78, "lengths_Å": {"O82–H94": 1.3, "O86–H94": 1.14, "O82–La73": 4.25, "O82–La74": 2.42, "O82–La79": 5.14}, "angles_deg": {"O86–H94–O82": 157, "La73–O82–H94": 92, "La74–O82–H94": 75, "La79–O82–H94": 123}, "imaginary_wavenumber_per_cm": 327, "stiff_vibrations_per_cm": [1616, 3831], "bonded_neighbours_Å": {"La73": "O85 2.32, O84 2.34, O67 2.37, O64 2.74, O68 2.75, F91 2.49", "La74": "O83 2.27, O82 2.42, O69 2.47, O86 2.58, O68 2.89, O65 3.01, F91 2.52, F93 2.63", "La79": "O90 2.32, O88 2.32, O70 2.38, O65 2.67, O64 2.74, F91 2.44", "O82": "H92 0.96, La74 2.42", "O86": "H94 1.14, La77 2.31, La78 2.36, La74 2.58", "H94": "O86 1.14"}, "bader_charges_e": {"La73": 2.1, "La74": 2.16, "La79": 2.1, "O82": -1.32, "O86": -1.37, "H94": 0.63}, "gap_eV": {"r²SCAN+rVV10": 4.34, "HSE06-D3(BJ)": 5.29}, "dipole_e_Å": -0.12, "other_bonds_since_the_reactants": "La60–O87 and La73–F91 formed, and La56–O83 and La80–F91 parted"}, {"state": "the path's end", "is": "a minimum", "energy_eV": 0.51, "lengths_Å": {"O82–H94": 0.98, "O86–H94": 1.98, "O82–La73": 5.04, "O82–La74": 2.65, "O82–La79": 5.32}, "stiff_vibrations_per_cm": [1669, 3544, 3569], "bonded_neighbours_Å": {"La73": "O85 2.33, O84 2.34, O67 2.37, O64 2.70, O68 2.70, F91 2.50", "La74": "O83 2.31, O86 2.38, O69 2.43, O82 2.65, O68 2.79, O65 2.82, F91 2.51, F93 3.04", "La79": "O88 2.33, O90 2.33, O70 2.37, O65 2.68, O64 2.70, F91 2.51", "O82": "H94 0.98, H92 0.98, La74 2.65", "O86": "La77 2.27, La78 2.33, La74 2.38", "H94": "O82 0.98"}, "bader_charges_e": {"La73": 2.1, "La74": 2.13, "La79": 2.1, "O82": -1.31, "O86": -1.35, "H94": 0.64}, "gap_eV": {"r²SCAN+rVV10": 4.31, "HSE06-D3(BJ)": 5.24}, "dipole_e_Å": -0.19, "other_bonds_since_the_reactants": "La60–O87 and La73–F91 formed, and La56–O83, La74–F93 and La80–F91 parted"}, {"state": "the surface after the step", "is": "a minimum", "bonded_neighbours_Å": {"La73": "O85 2.33, O84 2.34, O67 2.38, O64 2.67, O68 2.67, F91 2.55", "La74": "O86 2.30, O83 2.30, O69 2.39, O68 2.94, O65 2.96, F91 2.54, F93 2.60", "La79": "O88 2.33, O90 2.34, O70 2.38, O65 2.67, O64 2.67, F91 2.54", "O86": "La77 2.25, La74 2.30, La78 2.32"}, "bader_charges_e": {"La73": 2.1, "La74": 2.13, "La79": 2.1, "O86": -1.34}, "gap_eV": {"r²SCAN+rVV10": 4.34, "HSE06-D3(BJ)": 5.22}, "band_edges_from_the_vacuum_eV": {"r²SCAN+rVV10": {"highest_filled": -5.74, "lowest_empty": -1.4}, "HSE06-D3(BJ)": {"highest_filled": -6.38, "lowest_empty": -1.16}}, "dipole_e_Å": -0.01, "other_bonds_since_the_reactants": "La60–O87 and La73–F91 formed, and La56–O83 and La80–F91 parted"}, {"state": "the leaving gas", "is": "a molecule of H₂O", "lengths_Å": {"O82–H94": 0.96}, "stiff_vibrations_per_cm": [1635, 3784, 3888], "bonded_neighbours_Å": {"O82": "H94 0.96, H92 0.96", "H94": "O82 0.96"}, "bader_charges_e": {"O82": -1.24, "H94": 0.62}, "homo_lumo_gap_eV": {"r²SCAN+rVV10": 7.19, "HSE06-D3(BJ)": 7.95}}]}, "structures": {"about": "Positions in Å of the reacting groups and the atoms that hold them, with the vacuum along +z. The minima and saddles are r²SCAN+rVV10's. The slab is periodic in its plane, so two bonded atoms may be printed a cell apart.", "the path's start": "O64 0.01 -0.04 14.22; O65 -2.03 3.26 14.13; O67 3.60 0.18 14.16; O68 2.01 3.44 14.26; O70 -3.68 0.14 14.11; La73 2.07 1.08 15.70; La74 -0.02 4.72 15.96; La77 4.00 4.49 15.62; La78 -3.96 -2.30 15.71; La79 -2.10 1.06 15.63; O82 0.71 4.31 18.09; O84 2.00 -1.15 16.39; O85 3.97 2.25 16.34; O86 2.31 5.74 16.68; O88 -3.96 2.24 16.34; O90 -2.01 -1.15 16.31; F91 -0.05 2.22 16.21; H92 0.45 4.54 18.98; H94 1.87 5.35 17.50", "the saddle": "O64 0.01 -0.01 14.24; O65 -1.99 3.27 14.14; O67 3.61 0.18 14.15; O68 1.96 3.41 14.25; O70 -3.68 0.16 14.11; La73 2.06 1.08 15.70; La74 -0.03 4.72 15.90; La77 3.99 4.50 15.63; La78 -3.96 -2.33 15.73; La79 -2.09 1.06 15.63; O82 0.94 4.41 18.09; O84 2.00 -1.15 16.39; O85 3.96 2.25 16.32; O86 2.26 5.70 16.58; O88 -3.96 2.24 16.34; O90 -2.01 -1.16 16.32; F91 -0.05 2.24 16.31; H92 0.62 4.82 18.90; H94 1.76 5.20 17.47", "the path's end": "O64 0.00 0.03 14.26; O65 -1.92 3.29 14.20; O67 3.62 0.18 14.13; O68 1.90 3.34 14.22; O70 -3.64 0.19 14.11; La73 2.05 1.06 15.67; La74 -0.01 4.65 15.77; La77 3.96 4.52 15.66; La78 -3.97 -2.37 15.76; La79 -2.07 1.06 15.66; O82 0.34 4.95 18.38; O84 2.00 -1.17 16.35; O85 3.94 2.26 16.33; O86 2.09 5.60 16.36; O88 -3.96 2.25 16.33; O90 -2.02 -1.18 16.33; F91 -0.01 2.24 16.47; H92 -0.06 5.85 18.34; H94 1.25 5.16 18.11"}, "notes_on_the_results": {"doubts": ["The path's start lies 0.75 eV above the surface before the step. No path up to it was converged, so a higher saddle may lie there.", "By the path's start, La60–O87 formed too. The equation doesn't show that, and the energies include it.", "By the path's start O82 and F91 have already moved by over 1 Å, with La60–O87 and La73–F91 formed, and La56–O83, La73–O82, La79–O82 and La80–F91 parted. No saddle was located for that, and one may lie higher."]}, "run_times": ["search for the lowest product with the learned potential PET-MAD and D3(BJ), 3 runs (92 to 94 atoms): 270 to 511 s each on 16 vCPUs (AMD EPYC, Intel Xeon).", "r²SCAN+rVV10 relaxation in VASP, with the learned potential PET-MAD choosing the steps, 14 runs (90 to 94 atoms): 764 to 3,396 s each on 32 vCPUs (AMD EPYC, Intel Xeon).", "r²SCAN+rVV10 single point in VASP, after a rough start in RPBE, 19 runs (90 to 94 atoms): 416 to 3,627 s each on 32 vCPUs (AMD EPYC, Intel Xeon).", "r²SCAN+rVV10 relaxation of a molecule in VASP, with the learned potential PET-MAD choosing the steps, 2 runs (2 to 3 atoms): 71 to 112 s each on 8 vCPUs (AMD EPYC).", "r²SCAN+rVV10 single point of a molecule in VASP, after a rough start in RPBE, 2 runs (2 to 3 atoms): 83 to 94 s each on 8 vCPUs (AMD EPYC).", "relaxations with the learned potential PET-MAD and D3(BJ), 3 runs (91 to 94 atoms): 205 to 645 s each on 8 vCPUs (AMD EPYC).", "search for the step's paths with the learned potential PET-MAD and D3(BJ) (94 atoms): 1,113 s on 16 vCPUs (AMD EPYC).", "starts for a second search with the learned potential PET-MAD and D3(BJ) (94 atoms): 411 s on 8 vCPUs (AMD EPYC).", "searches for saddles and their ends with a learned potential, and not DFT (94 atoms): 24 s on one shared H100.", "single points on a second search's paths with the learned potential PET-MAD and D3(BJ) (94 atoms): 52 s on 4 vCPUs (AMD EPYC).", "r²SCAN+rVV10 search for saddles and their ends in VASP, with the learned potential PET-MAD choosing the steps (94 atoms): 20,860 s on 32 vCPUs (AMD EPYC).", "first guesses at the step's saddles with the learned potential PET-MAD and D3(BJ) (94 atoms): 425 s on 16 vCPUs (AMD EPYC).", "relaxations with a learned potential, and not DFT (91 atoms): 4 s on one shared H100.", "checks of the proposed structures with the learned potential PET-MAD and D3(BJ) (94 atoms): 36 s on 8 vCPUs (AMD EPYC).", "rev-vdW-DF2 single point of a molecule in VASP, after a rough start in RPBE (3 atoms): 29 s on 8 vCPUs (AMD EPYC).", "RPBE single point of a molecule in VASP, after a rough start in RPBE (3 atoms): 17 s on 8 vCPUs (AMD EPYC).", "HSE06-D3(BJ) single point of a molecule in VASP, after a rough start in RPBE (3 atoms): 25 s on 8 vCPUs (AMD EPYC).", "rev-vdW-DF2 single point in VASP, after a rough start in RPBE, 4 runs (91 to 94 atoms): 459 to 5,390 s each on 16 vCPUs (AMD EPYC, Intel Xeon).", "RPBE single point in VASP, after a rough start in RPBE, 4 runs (91 to 94 atoms): 520 to 5,094 s each on 16 vCPUs (AMD EPYC, Intel Xeon).", "HSE06-D3(BJ) single point in VASP, after a rough start in RPBE, 4 runs (91 to 94 atoms): 912 to 1,460 s each on 32 vCPUs (AMD EPYC, Intel Xeon).", "r²SCAN+rVV10 force constants by finite differences in VASP, 4 runs (91 to 94 atoms): 15,132 to 20,867 s each on 32 vCPUs (AMD EPYC).", "r²SCAN+rVV10 force constants by finite differences in VASP (3 atoms): 285 s on 8 vCPUs (AMD EPYC)."]}